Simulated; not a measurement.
{"formula": "Cu2AlBS4", "space_group": "I-4", "property": "point defect", "of": {"defect": "Mg on Cu's site", "site": ["Cu", "2c", 0, 0.5, 0.25]}, "method": {"name": "HSE06 supercell at one k-point, with the atoms held where r²SCAN left them after a search in PBEsol, and corrected for its size", "program": "VASP 6.6.1, with our DFT code for the band gap and the permittivities, and pydefect 0.10.1 for the correction", "known_error": "Twenty donors' levels were 0.13 eV from measured ones on average, but the eight deeper than 0.1 eV were 0.3 off and the worst 1.2."}, "notes": ["This Mg has its usual valence at a charge of +1, so at −1 the last electrons may be trapped on the host's atoms beside it, or lie in its own 3s shell. Only the nearest neighbours are listed, so longer bonds may be left out.", "The remaining notes are on the crystal's structure and ground state.", "r²SCAN puts Cu's and Ag's filled d levels too high, so such a compound's gap is typically 0.6 to 1.1 eV too narrow, and can close."], "caution": "Some of these results are doubtful; see the notes after them.", "structure": {"cell": {"a": 5.122, "c": 9.85}, "sites": [["Cu", "2a", 0, 0, 0], ["Cu", "2c", 0, 0.5, 0.25], ["Al", "2b", 0, 0, 0.5], ["B", "2d", 0, 0.5, 0.75], ["S", "8g", 0.2192, 0.2794, 0.6362]], "relaxed_in": "r²SCAN", "starting_structure": "a calculated one, made by putting other elements into a structure from the Materials Project or the Crystallography Open Database and relaxing it with the learned potential PET-OMat"}, "values": {"host_band_gap_eV": 3.0, "stable_charges": [1, -1], "further_charges_may_be_stable": true, "transition_levels": [{"charges": "+1/-1", "above_valence_band_eV": 2.73, "below_conduction_band_eV": 0.27}]}, "ground_state": {"method": "r²SCAN", "program": "our DFT code", "energy_above_hull_meV_per_atom": 12, "magnetic_order": "none"}, "notes_on_the_results": {"notes": ["Charges from +1 to −1 were calculated, in a supercell of 48 atoms whose images lie 9.5 Å apart. There, at one mean-value k-point, away from Γ, VASP relaxed ten defect structures with PBEsol, and then, with r²SCAN, the best at each charge that the defect held. A relaxation stops, often at its first step in the second functional, once it is predicted to gain under 4 meV more in the first or 8 meV in the second, and that gain is counted. One that runs out of steps may have up to 50 meV left. The size correction (after Kumagai and Oba) uses a static permittivity of 8.5. Of two sites it is on the one that is lowest at a charge of +1, by 0.18 eV in PBEsol. Its other charges were started only there, and on another site its levels may differ.", "VASP then ran HSE06 on three of the defect's structures and on the perfect cell, with the atoms held. Those are the states that were stable in r²SCAN or might become so, and the hybrid hasn't tested any other charge. The valence-band top is the perfect cell's highest level, moved by r²SCAN's step from its k-point to the true top, and the gap of 3.0 eV is HSE06's by our DFT code.", "As the Fermi level rises through the gap, the defect's charge goes from +1 to −1. (+1/−1) lies 2.73 eV above the valence-band top and 0.27 eV below the conduction-band bottom. It takes more than one electron at once, but there the charge 0 lies 0.03 eV higher, so near that a negative U isn't shown.", "Counting from the valence-band top, the study from r²SCAN's energies, in the same gap, has (+1/−1) at 2.74 eV.", "At a charge of +1, it has 4 S at 2.40 Å, where Cu had 4 S at 2.32 Å. At a charge of −1, it has 4 S at 2.36 to 2.53 Å and 1 Cu at 2.58 Å, where Cu had 4 S at 2.32 Å, and lies 0.3 Å off the site, and one Cu atom has moved 0.9 Å towards the defect's site.", "HSE06 often makes so wide a gap too narrow, by a few tenths of an eV or, in the widest, by over 2 eV, so levels may lie further from one edge or both than is given, and one just inside the true gap may be missed."]}, "run_times": {"this_property": ["Our DFT code, r²SCAN single point (8 atoms, 75 k-points): 6 s on 4 vCPUs (AMD EPYC).", "Our DFT code, HSE06 single point with band energies (8 atoms, 75 k-points, bands at 4 k-points): 32 s on 16 vCPUs (AMD EPYC).", "Our DFT code, r²SCAN single point with band energies (8 atoms, 128 k-points, bands at 4 k-points): 6 s on 4 vCPUs (AMD EPYC).", "Our DFT code, r²SCAN DFPT Γ-point phonons, permittivity and Born charges with their ground state (8 atoms, 128 k-points, further k-points of its own for the field's response): 17 s on 16 vCPUs (AMD EPYC).", "pydefect, finite-size charge corrections, 11 runs: 2 to 3 s each on 4 vCPUs (AMD EPYC), summing to 24 s.", "Its runs, timed or not, include those on the perfect crystal, and the semilocal search for the defect's structures."]}}